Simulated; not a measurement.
{"formula": "Sc4Sb3As", "space_group": "Cmmm", "property": "Bader charges", "method": {"name": "r²SCAN, with Bader's analysis of the density", "program": "our DFT code", "known_error": "In our tests on over 100 crystals, our DFT code's and VASP's mean charges of an element differed by 0.01 e in the median, and by about 0.3 e at most, in perchlorates, where our DFT code's match a calculation with all the electrons."}, "notes": ["Sites are numbered by element in the order of the structure's list, and are given only where an element's atoms differ by 0.05 e or more.", "A Bader charge is not an oxidation state: in a salt it's usually smaller, and in an alloy it also counts how the atoms share the space.", "Our own script averages the atoms' charges, and gives any maximum of the density on a bond between two like atoms of a non-metal or metalloid to those atoms.", "Electrons between the atoms, as in an electride, count as an atom's unless the density has a maximum there.", "The values leave out spin–orbit coupling."], "values": {"mean_charges_e": {"Sc": 1.61, "Sb": -1.56, "As": -1.74}, "charges_of_unlike_sites_e": {"Sb1": -1.52, "Sb2": -1.58}, "mean_basin_volumes_Å3": {"Sc": 12.0, "Sb": 37.5, "As": 33.0}}, "structure": {"cell": {"a": 8.206, "b": 11.57, "c": 4.077}, "sites": [["Sc", "4g", 0.2362, 0, 0], ["Sc", "4j", 0, 0.2426, 0.5], ["Sb", "2c", 0.5, 0, 0.5], ["Sb", "4e", 0.25, 0.25, 0], ["As", "2d", 0, 0, 0.5]], "relaxed_in": "r²SCAN", "starting_structure": "a calculated one from the Alexandria database"}, "ground_state": {"method": "r²SCAN", "program": "our DFT code", "energy_above_hull_meV_per_atom": 25, "magnetic_order": "none"}, "run_times": {"this_property": ["Our DFT code, r²SCAN single point with Bader charges (8 atoms, 432 k-points): 32 s on 4 vCPUs (AMD EPYC)."]}}